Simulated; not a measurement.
{"formula": "Y3MgNi2", "space_group": "P4/mmm", "property": "electric field gradients and quadrupole couplings", "method": {"name": "r²SCAN", "program": "our DFT code", "known_error": "In our tests on 74 crystals, 83 quadrupole couplings of various elements lay typically 10% from the measured ones, and within 25% four times in five, though small ones can be far off."}, "notes": ["The gradients are for atoms at rest. Vzz is the tensor's principal value of largest size. A coupling is the size of eQVzz/h, for the isotope's tabulated quadrupole moment Q (Stone, IAEA, INDC(NDS)-0833, 2021). A site's number counts its element's sites in the structure's order.", "The gradient at Ni is less sure than the known error says. In our repeats of gradients over 0.3 × 10²¹ V/m² that passed our other checks, our DFT code's and VASP's sizes differed by over a quarter at 17 of 48 sites of Ni and 12 of 44 of Ir, against 4% of all others."], "caution": "Some of these results are doubtful; see the notes after them.", "values": {"sites": {"Y1": {"Vzz_1e21_V_per_m2": 0.4, "asymmetry": 0.0}, "Y2": {"Vzz_1e21_V_per_m2": 0.67, "asymmetry": 0.0}, "Mg": {"Vzz_1e21_V_per_m2": -0.62, "asymmetry": 0.0, "Vzz_axis": "along c", "isotope": "25Mg", "quadrupole_coupling_size_MHz": 3.0, "highest_NQR_line_MHz": 0.901}, "Ni": {"Vzz_1e21_V_per_m2": 0.48, "asymmetry": 0.0, "isotope": "61Ni", "quadrupole_coupling_size_MHz": 1.87, "highest_NQR_line_MHz": 0.934}}}, "structure": {"cell": {"a": 3.401, "c": 11.487}, "sites": [["Y", "1a", 0, 0, 0], ["Y", "2g", 0, 0, 0.2877], ["Mg", "1d", 0.5, 0.5, 0.5], ["Ni", "2h", 0.5, 0.5, 0.1503]], "relaxed_in": "r²SCAN", "starting_structure": "a calculated one from the Alexandria database"}, "ground_state": {"method": "r²SCAN", "program": "our DFT code", "energy_above_hull_meV_per_atom": 47, "magnetic_order": "none"}, "notes_on_the_results": {"notes": ["At Y1, Y2 and Ni, a coarser mesh of k-points may change the gradient by up to a quarter, or by 0.04 × 10²¹ V/m² where it is small."]}, "run_times": {"this_property": ["Our DFT code, r²SCAN single point with electric field gradients (6 atoms, 2,890 k-points): 12 s on 16 vCPUs (AMD EPYC).", "Our DFT code, r²SCAN single point with electric field gradients (6 atoms, 1,352 k-points): 19 s on 4 vCPUs (AMD EPYC).", "Together these used 4.5 vCPU-minutes."]}}